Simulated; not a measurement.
{"title": "Mn dissolved in Ni₂Si", "series": ["Guests in Ni₂Si, between the sites", "Guests in Ni₂Si, on the Ni site", "Guests in Ni₂Si, on the Si site", "Mn in silicides, between the sites", "Mn in silicides, on a metal's site", "Mn in silicides, on a non-metal's site"], "method": "Plane-wave PAW DFT in our DFT code, in a neutral periodic cell of the ideal crystal, of fixed size, at 0 K, with no zero-point energy or spin–orbit coupling. The learned potential PET-OMat-S 1.0 proposed starting structures, and gives none of the values. r²SCAN relaxed them with quicker settings: a 2×2×2 k-mesh, a smearing of 0.2 eV, coarser grids, larger cores for a host's late metals, and plane waves that fade out around 390 eV. r²SCAN's energies are single points at those structures, on a 7×7×6 mesh (interpolated from a coarser one) with that cutoff at 510 eV and a search for lower electronic and magnetic states, and are extrapolated from a smearing of 0.1 eV to none. PBEsol, RPBE and optB86b-vdW gave single points on the coarse mesh, with spin only where r²SCAN has moments and with those structures stretched to each one's own lattice, and take r²SCAN's correction for the mesh.", "definitions": "A solution energy is that of putting one guest atom in the crystal, and is positive where that costs energy. The guest comes from face-centred cubic Mn (not the measured α phase), begun antiferromagnetic, whose atoms' moments, in μB, are 3.7 in r²SCAN, 0.8 in PBEsol, 2.1 in RPBE and 1.3 in optB86b-vdW. A removed host atom goes to a reservoir at either of two limits. Each is where the host meets that pure element (face-centred cubic Ni; diamond-cubic Si) or, if that comes first, where the other element's vacancies cost nothing. Each method has its own limits, which are named as in r²SCAN. These are outer bounds, which ignore antisites, the host's other compounds and any that the guest would form. A relaxation volume is by how much the defect would swell the crystal at a fixed shape (which the bulk modulus also assumes), from the cell's pressure. The strain energy is roughly what that swelling would take off the solution energy, and hasn't been taken off. A route's highest saddle includes the making of any vacancy, and so is its activation energy in equilibrium, along its easiest direction. Routes and sites that aren't listed aren't compared, and may be lower.", "known_errors": "These solution energies haven't been checked against measurements. Interstitials' barriers in compounds haven't been checked against measurements. In compounds, activation energies were on average 51% off the measured ones, and 9 of 10 were too high. That misses our mark for the values. In tests, a final mesh 1.6 times as dense moved 9 solution energies by 0.03 eV on average (0.9% of their size, and 0.06 eV at most). Cells of twice the size moved 15 solution energies by 0.05 eV on average (1.4% of their size, and 0.19 eV at most). VASP in our DFT code's place moved 9 solution energies by 0.01 eV on average (0.3% of their size, and 0.03 eV at most).", "host": {"name": "Ni₂Si", "structure": "Co₂Si type", "space_group": "Pnma (62)", "r²SCAN lattice constants, Å": [4.93, 3.698, 7.01], "r²SCAN bulk modulus, GPa": 219, "supercell": "96 sites, at least 10.19 Å from their images", "formation energy, eV per atom": {"r²SCAN": -0.53, "PBEsol": -0.62, "RPBE": -0.51, "optB86b-vdW": -0.54}, "r²SCAN mean Bader charges, e": {"Ni": -0.28, "Si": 0.56}, "r²SCAN chemical potentials, in eV from the pure elements'": {"Ni-rich": {"Ni": 0.0, "Si": -1.58}, "Si-rich": {"Ni": -0.79, "Si": 0.0}}}, "sites": {"on the Ni site": {"solution energy, eV": {"against pure Ni": {"r²SCAN": 0.52, "PBEsol": 0.8, "RPBE": 0.58, "optB86b-vdW": 0.7}, "Ni-rich": {"r²SCAN": 0.52, "PBEsol": 0.8, "RPBE": 0.58, "optB86b-vdW": 0.7}, "Si-rich": {"r²SCAN": -0.27, "PBEsol": -0.14, "RPBE": -0.19, "optB86b-vdW": -0.11}}, "agreement": "r²SCAN, PBEsol, RPBE and optB86b-vdW put its value against pure Ni from 0.52 to 0.80 eV, a spread of 54% of r²SCAN's value.", "in r²SCAN": {"guest's nearest atoms' distances, Å": {"Si": [2.44, 2.44, 2.55, 2.57, 2.58], "Ni": [2.52, 2.53, 2.54, 2.54, 2.57, 2.64, 2.64, 2.69]}, "guest's Bader charge, e": 0.64, "guest's Bader volume, Å³": 9.8, "guest's moment, μB": 3.15, "relaxation volume, Å³": 3.8, "those distances in the perfect crystal, Å": {"Si": [2.32, 2.32, 2.39, 2.55, 2.55], "Ni": [2.54, 2.54, 2.54, 2.54, 2.56, 2.61, 2.69, 2.69]}, "guest's distance from the site, Å": 0.06, "largest move of a host atom, Å": 0.12, "strain energy of the fixed cell, eV": 0.01, "atoms around the guest (x y z from it, Å)": "Si -1.37 -1.89 -0.71; Si -1.37 1.90 -0.71; Ni 0.65 0.00 2.43; Ni 2.47 0.00 0.56; Ni 1.41 -1.82 -1.07; Ni 1.41 1.83 -1.07; Si 0.88 0.00 -2.39; Ni -2.51 0.00 0.55; Si 1.25 -1.88 1.24; Si 1.25 1.88 1.24; Ni -1.06 -1.85 1.56; Ni -1.06 1.85 1.56; Ni -1.90 0.00 -1.91; Si -1.64 0.00 2.79; Ni -0.45 -1.83 -2.90; Ni -0.45 1.83 -2.90", "each Wyckoff site's energy over the lowest, with the quicker settings, eV": [["4c", 0.0], ["4c", 0.28]]}}, "on the Si site": {"solution energy, eV": {"against pure Si": {"r²SCAN": 1.1, "PBEsol": 1.82, "RPBE": 1.24, "optB86b-vdW": 1.46}, "Ni-rich": {"r²SCAN": -0.49, "PBEsol": -0.06, "RPBE": -0.3, "optB86b-vdW": -0.15}, "Si-rich": {"r²SCAN": 1.1, "PBEsol": 1.82, "RPBE": 1.24, "optB86b-vdW": 1.46}}, "agreement": "r²SCAN, PBEsol, RPBE and optB86b-vdW put its value against pure Si from 1.10 to 1.82 eV, a spread of 65% of r²SCAN's value.", "in r²SCAN": {"guest's nearest atoms' distances, Å": {"Ni": [2.39, 2.39, 2.41, 2.41, 2.41, 2.44, 2.47, 2.57, 2.66, 2.66], "Si": [2.95, 3.03, 3.03]}, "guest's Bader charge, e": 0.71, "guest's Bader volume, Å³": 9.9, "guest's moment, μB": 3.67, "relaxation volume, Å³": 2.9, "those distances in the perfect crystal, Å": {"Ni": [2.29, 2.29, 2.29, 2.3, 2.32, 2.32, 2.39, 2.55, 2.55, 2.68]}, "guest's distance from the site, Å": 0.13, "largest move of a host atom, Å": 0.14, "strain energy of the fixed cell, eV": 0.01, "atoms around the guest (x y z from it, Å)": "Ni 0.73 1.92 1.22; Ni 0.73 -1.92 1.22; Ni -1.17 1.96 -0.75; Ni -1.17 -1.96 -0.75; Ni -0.02 0.00 -2.41; Ni -0.72 0.00 2.33; Ni 2.45 0.00 0.32; Ni -2.55 0.00 0.33; Ni 1.32 1.90 -1.30; Ni 1.32 -1.90 -1.30; Si -2.24 0.00 -1.92; Si -1.87 1.84 1.51; Si -1.87 -1.84 1.51; Si 2.47 0.00 -1.95; Ni 1.76 0.00 2.78"}}, "added, as an interstitial": {"solution energy, eV": {"r²SCAN": 3.37, "PBEsol": 3.71, "RPBE": 3.12, "optB86b-vdW": 3.41}, "agreement": "r²SCAN, PBEsol, RPBE and optB86b-vdW put it from 3.12 to 3.71 eV, a spread of 18% of r²SCAN's value.", "in r²SCAN": {"form": "The guest is on a site of Ni, 0.16 Å from its centre. Empty or shared site: Ni (3.3 Å from the guest). An atom of Ni (2.6 Å from the guest) lies off the sites, 2.06 Å from an atom of Si. An atom of Ni (3.9 Å from the guest) lies off the sites, 2.05 Å from an atom of Si.", "guest's nearest atoms' distances, Å": {"Si": [2.45, 2.5, 2.6, 2.62, 2.63], "Ni": [2.59, 2.59, 2.61, 2.61, 2.62, 2.67, 2.71, 2.72, 2.78, 3.15]}, "guest's Bader charge, e": 0.74, "guest's Bader volume, Å³": 10.0, "guest's moment, μB": 3.34, "relaxation volume, Å³": 21.9, "atoms around the guest (x y z from it, Å)": "Si -1.49 -1.89 -0.45; Si -1.47 1.92 -0.63; Ni 2.49 0.02 0.72; Ni 1.55 1.84 -0.97; Si 1.26 -1.82 1.36; Ni 1.56 -1.90 -0.89; Ni 0.65 0.05 2.53; Si 1.24 1.89 1.31; Ni -0.46 0.80 -2.46; Si 1.34 -0.18 -2.25; Ni -2.53 0.04 0.86; Ni -1.03 1.85 1.68; Ni -1.03 -1.78 1.78; Ni -2.28 -0.13 -1.58; Ni -0.44 -1.75 -2.58; Si -1.56 0.04 3.04", "strain energy of the fixed cell, eV": 0.32}}}, "compared": {"Ni-rich": {"lowest of these sites": {"r²SCAN": "Si site", "PBEsol": "Si site", "RPBE": "Si site", "optB86b-vdW": "Si site"}, "each route's highest saddle over the guest on its lowest site, eV": {"as an interstitial": {"r²SCAN": 4.89, "PBEsol": 4.63, "RPBE": 4.22, "optB86b-vdW": 4.35}, "by Ni vacancies": {"r²SCAN": 3.5, "PBEsol": 3.35, "RPBE": 3.16, "optB86b-vdW": 3.23}}, "lowest of these routes": {"r²SCAN": "by Ni vacancies", "PBEsol": "by Ni vacancies", "RPBE": "by Ni vacancies", "optB86b-vdW": "by Ni vacancies"}}, "Si-rich": {"lowest of these sites": {"r²SCAN": "Ni site", "PBEsol": "Ni site", "RPBE": "Ni site", "optB86b-vdW": "Ni site"}, "each route's highest saddle over the guest on its lowest site, eV": {"as an interstitial": {"r²SCAN": 4.67, "PBEsol": 4.71, "RPBE": 4.11, "optB86b-vdW": 4.3}, "by Ni vacancies": {"r²SCAN": 1.7, "PBEsol": 1.56, "RPBE": 1.51, "optB86b-vdW": 1.57}}, "lowest of these routes": {"r²SCAN": "by Ni vacancies", "PBEsol": "by Ni vacancies", "RPBE": "by Ni vacancies", "optB86b-vdW": "by Ni vacancies"}}}, "run_times": ["r²SCAN relaxation of the perfect supercell, in our DFT code (96 atoms): 31 s on 16 vCPUs (AMD EPYC).", "r²SCAN single points at the full cutoff, on the fine mesh with a search for lower electronic states, and on the coarse mesh, in our DFT code, 9 runs (96 to 97 atoms): 24 to 35 s each on one H100.", "single points in PBEsol, RPBE, optB86b-vdW, in our DFT code, 4 runs (96 to 97 atoms): 16 to 105 s each on one H100.", "relaxations of a reference crystal or molecule in each functional, in our DFT code, 8 runs (1 to 12 atoms): 6 to 52 s each on 8 vCPUs (AMD EPYC).", "a search for single sites' forms with the learned potential PET-OMat-S 1.0, which only proposes structures, 2 runs (96 atoms): 71 to 82 s each on 4 vCPUs (AMD EPYC, Intel Xeon).", "r²SCAN relaxations of one site, in our DFT code, 2 runs (96 atoms): 130 to 283 s each on 8 vCPUs (AMD EPYC 9755).", "a search for forms and paths with the learned potential PET-OMat-S 1.0, which only proposes structures (97 atoms): 1,271 s on 8 vCPUs (AMD EPYC).", "a stretch of the search for the lowest path, which is many r²SCAN relaxations and elastic bands, in our DFT code (97 atoms): 1,256 s on one H100."]}